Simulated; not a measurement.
{"formula": "K2AgBr4", "space_group": "P4/mmm", "property": "magnetic ground state among collinear orders", "method": {"name": "r²SCAN+rVV10", "program": "dft", "known_error": "On insulators without a U in our tests, it told rightly whether a magnet has a net moment or is an antiferromagnet in 124 of 135, missed measured ordered moments by 0.4 μB on average, and gave an order to 9 of 22 that really have none. Its competing phases and elements may have used any of our builds. Put on one zero, their energies agreed within 0.13 meV per atom in nine of ten, but about one magnetic run in fifty ended in another state."}, "notes": ["The moments are spins alone, and a site's is that within a sphere whose radius is about 0.4 of its atom's shortest bond."], "caution": "Some of these results are doubtful; see the notes after them.", "values": {"magnetic_order": "antiferromagnetic", "kind_of_order_is_decided_in_this_method": true, "net_moment_μB_per_formula_unit": 0.0, "site_moments_μB": {"Ag": [0.24, -0.24], "Br": [0.1, -0.1]}, "list_of_orders": [{"order": "the ground state's order (spins opposed in all of the Ag–Ag pairs at 4.17 Å and all at 7.43 Å)", "energy_meV_per_magnetic_atom": -38}, {"order": "spins opposed in none of the Ag–Ag pairs at 4.17 Å and all at 7.43 Å", "energy_meV_per_magnetic_atom": -33}, {"order": "spins opposed in all of the Ag–Ag pairs at 4.17 Å and half at 7.43 Å", "energy_meV_per_magnetic_atom": -6.3}, {"order": "spins opposed in none of the Ag–Ag pairs at 4.17 Å and half at 7.43 Å", "energy_meV_per_magnetic_atom": -5.2}, {"order": "no moments", "energy_meV_per_magnetic_atom": 0}]}, "structure": {"cell": {"a": 7.431, "c": 4.167}, "sites": [["K", "2e", 0, 0.5, 0.5], ["Ag", "1a", 0, 0, 0], ["Br", "4j", 0.2458, 0.2458, 0]], "relaxed_in": "r²SCAN+rVV10", "starting_structure": "a calculated one, made by putting other elements into a structure from the Materials Project or the Crystallography Open Database and relaxing it with the learned potential PET-OMat"}, "ground_state": {"method": "r²SCAN+rVV10", "program": "dft", "energy_above_hull_meV_per_atom": 33}, "notes_on_the_results": {"notes": ["By their coarse meshes of k-points, the list's energies can be several meV off.", "Spins are opposed in all of the Ag–Ag pairs at 4.17 Å. The spins form alternating (111) layers, 3.3 Å apart.", "This is the lowest state found from seven collinear starts. The list's distances and energies, per Ag, are from rougher runs with fewer k-points, on the structure relaxed from parallel spins. With the full k-points, and relaxed only where that promised a gain, this state lies 35 meV per Ag below the state without moments. Relaxing this order promised next to no gain, so its structure is the one to which the parallel start relaxed. The list leaves out further states, from −3.2 up. In the list, the states at −6.3, −5.2 and 0 are metals.", "In r²SCAN+rVV10, a gap as narrow as this crystal's is often half the real one, or less."]}}